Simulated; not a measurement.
{"formula": "ScCo2RhB", "space_group": "P4/mmm", "property": "orbital make-up of the electronic states", "method": {"name": "r²SCAN, with Löwdin's projections of the states", "program": "our DFT code", "known_error": "In our tests on 61 crystals, our DFT code and VASP agreed within 0.05 eV on a centre and 1 point on a share nine times in ten, but another choice of orbitals often changes a share by 10 to 60% of itself, and typically moves a centre by 0.1 eV, or by 0.3 for an early metal's d and 0.7 for a metal's p."}, "notes": ["Our DFT code projects the states on free atoms' orbitals, made orthogonal by Löwdin's method, and our own script averages over energy, so counts and shares are approximate.", "A shell's centre is the mean energy of the middle 80% of its filled states, over all its element's atoms, and its marks are the means around their 10% and 90% points. Its count includes its share of the bonds, so a formally empty shell has one too.", "Energies are from the Fermi level, and states are counted down to −12 eV, or −17 for Sc 3d and B 2p. A shell may have gaps between its marks, so its centre is a mean and needn't be a level. Weight in a distant band can pull a mark far out, and the centre too.", "Densities of states are of both spins, and are converged to about 5%, except beside narrow peaks and in dips. Those at the Fermi level are averaged over about 0.1 eV, so beside a steep edge they take in its tail.", "The rest of the states lies in shells that aren't named, such as most elements' outer s, or in no orbital, as between the atoms. Most metals' empty p shells aren't projected on, so their neighbours' counts and shares take in part of that weight.", "The d shell of Sc is wide enough to take in part of the neighbours' states, so its weight in the filled states and at the Fermi level can be too high.", "The remaining notes are on the crystal's structure and ground state.", "r²SCAN puts the magnetic metals Cr, Fe and Co too low in energy beside many of their compounds, so one that has been made can seem unstable, most of all where that element is among its competing phases.", "r²SCAN can give a metal moments that are too large, or that the real one lacks, and can choose the wrong order."], "structure": {"cell": {"a": 3.895, "c": 4.061}, "sites": [["Sc", "1a", 0, 0, 0], ["Co", "2e", 0, 0.5, 0.5], ["Rh", "1c", 0.5, 0.5, 0], ["B", "1d", 0.5, 0.5, 0.5]], "relaxed_in": "r²SCAN", "starting_structure": "a calculated one from the Alexandria database"}, "values": {"filled_shells": {"Sc 3d": {"electrons_per_atom": 1.8, "centre_eV": -2.6, "lower_mark_eV": -5.0, "upper_mark_eV": -1.0}, "Co 3d": {"electrons_per_atom": 7.8, "centre_eV": -2.21, "lower_mark_eV": -4.2, "upper_mark_eV": -0.8}, "Rh 4d": {"electrons_per_atom": 8.3, "centre_eV": -3.39, "lower_mark_eV": -5.6, "upper_mark_eV": -1.4}, "B 2p": {"electrons_per_atom": 2.7, "centre_eV": -4.6, "lower_mark_eV": -6.4, "upper_mark_eV": -1.7}}, "states_at_the_fermi_level_per_eV_per_atom": 0.31, "mean_states_per_eV_per_atom_in_ranges_from_the_fermi_level": {"−1.5 to 0 eV": 0.88, "−0.3 to 0 eV": 0.36, "0 to 0.3 eV": 0.31, "0 to 1.5 eV": 0.57}, "shares_at_the_fermi_level_percent": {"Co 3d": 67, "Rh 4d": 18, "Sc 3d": 4, "B 2p": 3, "the rest": 7}, "states_at_the_fermi_level_per_eV_per_atom_of_its_element": {"Sc 3d": 0.066, "Co 3d": 0.51, "Rh 4d": 0.29, "B 2p": 0.053}}, "ground_state": {"method": "r²SCAN", "program": "our DFT code", "energy_above_hull_meV_per_atom": 118, "magnetic_order": "antiferromagnetic"}, "notes_on_the_results": {"notes": ["Within 1.5 eV of the Fermi level the density of states, per eV and atom and averaged over about 0.1 eV, is highest (1.52) at −1.15 eV. Within 1.5 eV of the Fermi level it is lowest (0.30) at +0.10 eV."]}, "run_times": {"this_property": ["Our DFT code, r²SCAN single point with density of states (10 atoms, 405 k-points, 2,312-point k-mesh for the density of states, spin-polarised): 29 s on 16 vCPUs (Intel Xeon)."]}}